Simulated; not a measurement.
{"formula": "Rb2LiDyBr6", "space_group": "Fm-3m", "property": "lattice thermal conductivity", "of": {"temperature_K": 300}, "method": {"name": "harmonic phonons by finite displacements in r²SCAN+rVV10", "program": "Our DFT code for the forces and phonopy 4.13 for the interpolation, with our own scripts for the force constants and sums", "known_error": "In our tests of r²SCAN, 11 of 136 crystals with a measured structure had an imaginary mode, and in 7 crystals whose lowest mode was at 20i to 73i cm⁻¹, VASP's lay within 9 cm⁻¹ of it."}, "notes": ["Our tests of these vibrations against measurement had no crystal with a partly filled 4f shell in the core.", "The remaining notes are on the crystal's structure and ground state.", "Dy is calculated as trivalent, with its 4f electrons held in the core, so their moment and levels are left out. Its PAW file is pslibrary's, regenerated with an added f projector that was set by agreement with VASP.", "The gap in r²SCAN+rVV10 is usually too narrow, but the 4f levels that are left out, above all Pr's and Tb's, can really lie inside a wide gap, and make the real one narrower still."], "caution": "Some of these results are doubtful; see the notes after them.", "values": {"conductivity_W_per_m_K": null}, "structure": {"cell": {"a": 10.848}, "sites": [["Rb", "8c", 0.25, 0.25, 0.25], ["Li", "4a", 0, 0, 0], ["Dy", "4b", 0.5, 0.5, 0.5], ["Br", "24e", 0.246, 0, 0]], "relaxed_in": "r²SCAN+rVV10", "starting_structure": "a calculated one from the Materials Project"}, "ground_state": {"method": "r²SCAN+rVV10", "program": "our DFT code", "energy_above_hull_meV_per_atom": 11, "magnetic_order_without_4f_moments": "none"}, "notes_on_the_results": {"notes": ["No conductivity was calculated, since the Boltzmann equation needs every phonon to be real.", "There are imaginary modes at 3 of the 6 wavevectors that were calculated. The lowest calculated mode is 30i cm⁻¹ at Γ. It has 100% of its kinetic energy on Br. Br moves furthest. So the crystal would distort at 0 K, unless zero-point motion prevents it. Heat can make such a structure stable, which harmonic phonons can't show."]}, "run_times": {"this_property": ["Our DFT code, r²SCAN+rVV10 single point, 5 runs (10 atoms, 4×4×4 k-mesh): 16 to 33 s each on 4 vCPUs, summing to 2.2 min.", "Our DFT code, r²SCAN+rVV10 single point, 20 runs: from 12 s (20 atoms, 32 k-points) to 29 s (40 atoms, 16 k-points) on 16 vCPUs (AMD EPYC), summing to 6.7 min.", "Our DFT code, r²SCAN DFPT permittivity and Born charges with their ground state (10 atoms, 3×3×3 k-mesh, 4×4×4 k-mesh for the field's response in a reduced basis, 8×8×8 k-mesh for the sum of the electric susceptibility): 2.7 min on 4 vCPUs (AMD EPYC).", "phonopy, phonon spectrum and thermal properties from given force constants (10 atoms): 2 s on 4 vCPUs (Intel Xeon).", "phonopy, phonon density of states from given force constants (10 atoms): 2 s on 4 vCPUs (Intel Xeon).", "Together these used 2.1 vCPU-hours."]}}